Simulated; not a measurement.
{"film": "amorphous TeO₂", "guest": "K", "charge": "+1", "method": "Plane-wave PAW DFT in our DFT code, at Γ, in fixed periodic cells with one added atom of the guest. Many starts were proposed by a learned potential, and r²SCAN found every structure here, with a cutoff of 330 eV, coarse grids and a held total spin. Energies are single points at those structures, with a free spin and the program's search for lower electronic states, in r²SCAN, r²SCAN+rVV10 and PBEsol at 570 eV, and in HSE06 and DD-PBE0 at 510 eV. (The cutoffs are smooth, and the program's warnings quote their upper ends, 10% higher.) Another method may prefer another site, spin or path than r²SCAN's. DD-PBE0 is PBE0 with 1/ε∞ of exact exchange, here 0.22. A full shell with a wide gap was tested for a magnetic state only in r²SCAN. There is no spin–orbit coupling, and no thermal or zero-point term. A cell's highest filled and lowest empty Kohn–Sham levels are given where they lie at the guest, shifted for its images, which can put them outside the gap.", "cells": "The film is modelled by 6 periodic cells, with no surface, which were chosen from 8 for a low energy and a wide gap. First the learned potential PET-MAD-S 1.6 quenched them from the melt at a median rate of about 50 K/ps, with springs to keep hot anions from pairing. r²SCAN, in an earlier build of our DFT code, then aged each by keeping whichever of over 100 local disturbances lowered it, and r²SCAN+rVV10 relaxed it to zero stress. This record uses 2 of them.", "check_against_measurements": "This film and charge haven't been checked. In the method's main check, which it missed, singly charged ions' barriers in SiO₂ and As₂Se₃ were about a quarter too low. Six looser comparisons were from 56% too low to 31% too high, and four disputed or doubtful measurements were missed by factors of 2 to 9.", "known_errors": "Cells' barriers scatter by a median 21% of their mean. A missed chain leaves a barrier too high, and a missed site too low. Searched twice as hard from another seed, 11 barriers under 2.8 eV moved by a mean of 7% (37% at worst). Higher ones are usually too high: 11 moved by a mean of 12% (39% at worst), mostly downwards. The RPA, at r²SCAN's structures, differed from 113 full shells' barriers by a mean of 4%, and VASP's r²SCAN from 14 barriers by 1%. In cells four times as large, 9 barriers at charge +1 moved by a mean of 1.4%, and 3 other saddles weren't found again. Real films have rarer and deeper traps, and other defects, than a few small cells do.", "film_alone": {"atoms_in_a_cell": {"O": 68, "Te": 34}, "density_g_per_cm3": 5.61, "r²SCAN_permittivity_at_Γ_as_a_median_of_three_cells": {"static": 24.56, "optical": 4.49}, "gap_at_Γ_eV": {"r²SCAN": 3.12, "r²SCAN+rVV10": 3.09, "PBEsol": 2.74, "HSE06": 3.91, "DD-PBE0": 4.42}}, "definitions": "A cell's barrier is the highest top on the lowest chain of hops found that takes the guest from its lowest site to a site at least 10 Å away, and counts from the lowest site. The search, in r²SCAN, pulled the guest from the low sites in many directions, ran elastic bands between some of them, converged the saddles that mattered, and relaxed to both sides of each. The other methods were run only at the first site and r²SCAN's one or two highest tops, so they can miss their own highest. It's that atom's own barrier, with no field and no other defect. The charge is the whole cell's, and the barrier has no correction for its images. The film's strain energy is that of its atoms as they stand, with the guest taken away, over the untouched film. Its lasting change compares the last site with the first, each emptied and relaxed. Two of the film's atoms count as bonded up to 0.33 Å over their covalent radii's sum, unless both are Si, Ge, B or P and they share two or more N, O or C neighbours. A bond is listed as broken or made only if their distance also changes by over 0.5 Å, and a metal's contacts with metals, Si or Ge aren't listed.", "this_charge's_mean_energy_over_the_stablest_at_mid-gap_eV": {"r²SCAN": 0.0, "HSE06": 0.0}, "mean_barrier_eV": {"r²SCAN": 1.82, "r²SCAN+rVV10": 1.83, "PBEsol": 1.52, "HSE06": 1.68, "DD-PBE0": 1.7}, "methods_spread_percent_of_r²SCAN's": 17, "methods_agree_on_the_cells'_order": true, "rates": {"about": "log₁₀ of the rate a second of such a move, from each method's mean barrier, with an assumed prefactor of 10¹³ a second, no field, and the film and the charge unchanged. An error of 0.2 eV is 1.5 powers of ten at 400 °C.", "100 °C": {"r²SCAN": -11.6, "r²SCAN+rVV10": -11.7, "PBEsol": -7.5, "HSE06": -9.7, "DD-PBE0": -10.0, "r²SCAN's_slowest_and_fastest_cells": [-12.0, -11.3]}, "400 °C": {"r²SCAN": -0.6, "r²SCAN+rVV10": -0.7, "PBEsol": 1.6, "HSE06": 0.4, "DD-PBE0": 0.3, "r²SCAN's_slowest_and_fastest_cells": [-0.8, -0.5]}}, "by_cell": {"cell 1": {"search": "152 pulls and 12 bands met 44 sites and 9 converged saddles, in 4,587 force calls, of which the last 3,774 gained little or nothing.", "barrier_eV": {"r²SCAN": 1.85, "r²SCAN+rVV10": 1.86, "PBEsol": 1.58, "HSE06": 1.68, "DD-PBE0": 1.71, "RPA on r²SCAN's orbitals, at Γ only, with a screening cutoff of 400 eV": 1.86}, "r²SCAN": {"lowest_site": {"film's_bonds_changed": {"broken": {"Te–O": 1}}, "neighbours_Å": "O 2.44, O 2.59, O 2.68, O 2.79, O 2.85, O 2.91, O 2.96, Te 3.10, Te 3.49", "guest's_Bader_charge_e": 0.85, "cell's_moment_μB": 0, "film's_strain_energy_eV": 0.7, "atoms_within_3.6_Å_of_the_guest_xyz": "O 1.71 -0.20 1.74; O 1.62 2.00 0.34; O -2.31 -1.10 0.81; O -1.19 0.82 2.38; O -2.16 0.05 -1.86; O 2.36 0.24 -1.68; O 0.34 -2.53 1.50; Te -1.06 -1.42 -2.54; O 0.92 2.34 -2.18; O 2.05 -2.32 -1.26; Te -2.34 2.57 -0.31"}, "highest_top": {"distance_from_the_lowest_site_Å": 7.2, "film's_bonds_changed_since_then": {"broken": {"Te–O": 1}, "made": {"Te–O": 1}}, "neighbours_Å": "O 2.40, O 2.42, O 2.51, O 2.54, Te 2.95, O 3.07", "guest's_Bader_charge_e": 0.82, "cell's_moment_μB": 0, "film's_strain_energy_eV": 1.48, "atoms_within_3.6_Å_of_the_guest_xyz": "O -1.79 0.87 1.34; O -0.33 1.20 -2.08; O 0.35 -0.46 2.44; O 1.41 -0.90 -1.90; Te 2.01 -2.16 -0.08; O 0.66 2.99 0.16; Te -0.37 1.24 2.80; O 3.24 0.76 -0.31; Te -2.00 -0.46 -2.73; Te -0.23 3.10 -1.48; Te 1.21 0.48 -3.20; O -1.97 2.77 -0.73; O 1.90 2.16 -2.15"}, "hops": [{"top_eV": 1.79, "neighbours_at_the_top_Å": "O 2.34, O 2.47, O 2.67, O 2.83, Te 2.99, O 3.26", "next_site_eV": 1.14, "neighbours_there_Å": "O 2.43, O 2.50, O 2.65, O 2.67, O 2.70, O 2.88, O 2.91, O 2.97, Te 2.98", "guest_moves_Å": 6.1, "film's_largest_move_Å": 0.6, "lesser_sites_passed": 1}, {"top_eV": 1.85, "neighbours_at_the_top_Å": "O 2.40, O 2.42, O 2.51, O 2.54, Te 2.95, O 3.07", "next_site_eV": 0.76, "neighbours_there_Å": "O 2.43, O 2.58, O 2.69, O 2.94, Te 3.13, O 3.19, Te 3.20, O 3.22", "guest_moves_Å": 3.3, "film's_largest_move_Å": 0.4}, {"top_eV": 1.5, "neighbours_at_the_top_Å": "O 2.38, O 2.45, O 2.64, O 2.99, O 3.16, Te 3.20, Te 3.28", "next_site_eV": 0.0, "neighbours_there_Å": "O 2.44, O 2.59, O 2.68, O 2.79, O 2.85, O 2.91, O 2.96, Te 3.10, Te 3.49", "guest_moves_Å": 6.0, "film's_largest_move_Å": 0.5, "lesser_sites_passed": 1}], "film's_bonds_changed_at_the_end": "none", "lasting_change_in_the_film_eV": 0.0}}, "cell 2": {"search": "105 pulls and 5 bands met 47 sites and 11 converged saddles, in 4,886 force calls, of which the last 3,906 gained little or nothing.", "barrier_eV": {"r²SCAN": 1.8, "r²SCAN+rVV10": 1.8, "PBEsol": 1.46, "HSE06": 1.67, "DD-PBE0": 1.69}, "r²SCAN": {"lowest_site": {"film's_bonds_changed": "none", "neighbours_Å": "O 2.51, O 2.65, O 2.66, O 2.83, O 3.00, O 3.12, Te 3.41", "guest's_Bader_charge_e": 0.86, "cell's_moment_μB": 0, "film's_strain_energy_eV": 0.49, "atoms_within_3.6_Å_of_the_guest_xyz": "O 0.92 -2.17 0.86; O 2.42 -0.10 1.07; O -0.96 2.39 0.70; O 1.45 -0.95 -2.24; O -2.26 0.40 1.93; O -0.51 0.75 -2.98; Te -3.28 0.33 -0.90; O -1.07 -1.83 2.71; Te -0.49 -1.34 -3.18"}, "highest_top": {"distance_from_the_lowest_site_Å": 9.4, "film's_bonds_changed_since_then": {"broken": {"Te–O": 6}, "made": {"Te–O": 6}}, "neighbours_Å": "O 2.55, O 2.60, O 2.66, O 2.76, O 3.15, Te 3.16, O 3.19, O 3.29", "guest's_Bader_charge_e": 0.85, "cell's_moment_μB": 0, "film's_strain_energy_eV": 2.1, "atoms_within_3.6_Å_of_the_guest_xyz": "O 0.69 -2.27 0.92; O -0.98 2.32 0.65; O 2.45 1.05 0.00; O -1.21 1.49 -1.98; O -1.77 -2.59 -0.21; Te 2.83 -0.17 1.37; Te -2.25 -1.25 -1.83; O -1.77 0.37 2.63; Te -0.64 3.00 -1.10; O 2.91 -1.51 -0.22; O -3.36 -0.36 -0.57; Te -0.97 -3.07 1.43"}, "hops": [{"top_eV": 1.33, "neighbours_at_the_top_Å": "O 2.51, O 2.55, O 2.66, O 3.02, Te 3.08", "next_site_eV": 0.76, "neighbours_there_Å": "O 2.49, O 2.72, O 2.72, O 2.82, O 2.89, Te 3.27", "guest_moves_Å": 4.4, "film's_largest_move_Å": 1.3, "lesser_sites_passed": 1}, {"top_eV": 1.58, "neighbours_at_the_top_Å": "O 2.52, O 2.57, O 2.61, O 2.81, O 2.88, O 2.97, O 3.17", "next_site_eV": 0.12, "neighbours_there_Å": "O 2.68, O 2.69, O 2.71, O 2.71, O 2.73, O 2.85, O 3.01, O 3.08, Te 3.52, Te 3.54", "guest_moves_Å": 5.8, "film's_largest_move_Å": 1.4}, {"top_eV": 1.8, "neighbours_at_the_top_Å": "O 2.55, O 2.60, O 2.66, O 2.76, O 3.15, Te 3.16, O 3.19, O 3.29", "next_site_eV": 1.1, "neighbours_there_Å": "O 2.54, O 2.60, O 2.72, O 2.79, O 2.80, Te 3.19", "guest_moves_Å": 4.5, "film's_largest_move_Å": 1.6}], "film's_bonds_changed_at_the_end": {"broken": {"Te–O": 6}, "made": {"Te–O": 6}}, "lasting_change_in_the_film_eV": 0.99}}}, "doubts": ["Some of these results are doubtful; see the notes after them."], "notes_on_the_results": {"doubts": ["In cell 2 the guest leaves the film damaged, so a lower way probably exists, which may be a collective one."]}, "run_times": ["further relaxations at one charge, in r²SCAN at the searches' cutoff, in our DFT code, 2 runs (103 atoms): 1,591 to 2,684 s each on 8 vCPUs (AMD EPYC, Intel Xeon).", "a stretch of the search for hops, in r²SCAN at the searches' cutoff, in our DFT code, 3 runs (103 atoms): 4,227 to 8,439 s each on 16 vCPUs (AMD EPYC, Intel Xeon).", "single points in r²SCAN, with the search for lower states, in our DFT code, 5 runs (102 to 103 atoms): 183 to 700 s each on 8 vCPUs (AMD EPYC, AMD EPYC 9755, Intel Xeon).", "single points in r²SCAN, then r²SCAN+rVV10, then PBEsol, with the search for lower states, in our DFT code, 5 runs (103 atoms): 65 to 185 s each on 8 vCPUs (AMD EPYC, AMD EPYC 9755, Intel Xeon).", "single points in HSE06, then DD-PBE0, with the search for lower states, in our DFT code, 5 runs (103 atoms): 14 to 17 s each on one H100.", "relaxations of the film with the guest taken out, in r²SCAN at the searches' cutoff, in our DFT code, 2 runs (102 atoms): 242 to 364 s each on 4 vCPUs (AMD EPYC 9755).", "single point with r²SCAN, then the RPA, in our DFT code, 3 runs (103 atoms): 47 to 49 s each on one H100."]}